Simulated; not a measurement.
{"series": "The ions of RuFₙ(OH), in the gas", "what_changes": "the number of F ligands, n", "about": "These values are gathered from the members' own records, and the series may have further members that aren't given here. A pair of members is compared in the methods that have both. The methods disagree on it if two put it in opposite orders, each by more than any stated margin, and it's otherwise too close to tell if one is within that margin. Signs are counted likewise. A percentage is null where the mean size is within the margin. Agreement between methods doesn't show that they're right.", "quantities": [{"quantity": "the vertical ionisation energy, in eV", "methods_and_checks": ["Single points in PySCF, in a triple-zeta basis with diffuse functions (quadruple zeta for CCSD(T)), on ωB97X-D3(BJ) structures, with a shared spin–orbit shift and, unless the value is vertical, zero-point energy. A member may never have been made. The check that follows covers only the members that are marked as within it. On 24 measured vertical ionisation energies of transition metals' compounds (d⁰ and d¹⁰ halides and oxides, metallocenes and two carbonyls), ωB97M-V is off by a mean of 0.22 eV (2.3%), which passes the limit of 5% that was set beforehand, as do its trends."], "members": [{"member": "Ru(OH)", "ωB97M-V": 7.8, "PBE0-D3(BJ)": 7.73, "r²SCAN-D4": 7.71, "B2GP-PLYP-D3(BJ)": 7.72, "CCSD(T)": 7.67}, {"member": "RuF(OH)", "ωB97M-V": 9.77, "PBE0-D3(BJ)": 9.77, "r²SCAN-D4": 9.6, "B2GP-PLYP-D3(BJ)": 9.82, "CCSD(T)": 9.92}, {"member": "RuF2(OH)", "note": "In the reference determinant of CCSD(T), RuF2(OH)⁺ at the neutral's structure is a mixture of spins (⟨S²⟩ is 2.58, against 2.00 for a pure triplet), which makes CCSD(T) and B2GP-PLYP-D3(BJ) less sure.", "ωB97M-V": 10.41, "PBE0-D3(BJ)": 10.27, "r²SCAN-D4": 9.88, "B2GP-PLYP-D3(BJ)": 10.99, "CCSD(T)": 10.42}, {"member": "RuF3(OH)", "note": "In ωB97M-V, RuF3(OH)⁺ at the neutral's structure is a mixture of spins (⟨S²⟩ is 4.24, against 3.75 for a pure quartet), and no energy is corrected for that. The singlet of RuF3(OH) lies too close to its quintet to be sure of its spin.", "ωB97M-V": 11.86, "PBE0-D3(BJ)": 11.68, "r²SCAN-D4": 11.27, "B2GP-PLYP-D3(BJ)": 12.08, "CCSD(T)": 11.86}], "agreement": {"margin": 0.05, "all methods": {"on_each_member's_sign": {"agree": 4, "disagree": 0}, "on_each_pair's_order": {"agree": 6, "disagree": 0}}, "PBE0-D3(BJ) against ωB97M-V": {"on_each_member's_sign": {"agree": 4, "disagree": 0}, "on_each_pair's_order": {"agree": 6, "disagree": 0}, "mean_difference": -0.0975, "mean_absolute_difference_as_percent_of_the_mean_size": 1.0, "mean_absolute_difference_in_changes_between_members_as_percent_of_their_mean_size": 4.8}, "r²SCAN-D4 against ωB97M-V": {"on_each_member's_sign": {"agree": 4, "disagree": 0}, "on_each_pair's_order": {"agree": 6, "disagree": 0}, "mean_difference": -0.345, "mean_absolute_difference_as_percent_of_the_mean_size": 3.5, "mean_absolute_difference_in_changes_between_members_as_percent_of_their_mean_size": 14.5}, "B2GP-PLYP-D3(BJ) against ωB97M-V": {"on_each_member's_sign": {"agree": 4, "disagree": 0}, "on_each_pair's_order": {"agree": 6, "disagree": 0}, "mean_difference": 0.193, "mean_absolute_difference_as_percent_of_the_mean_size": 2.3, "mean_absolute_difference_in_changes_between_members_as_percent_of_their_mean_size": 16.8}, "CCSD(T) against ωB97M-V": {"on_each_member's_sign": {"agree": 4, "disagree": 0}, "on_each_pair's_order": {"agree": 6, "disagree": 0}, "mean_difference": 0.0075, "mean_absolute_difference_as_percent_of_the_mean_size": 0.7, "mean_absolute_difference_in_changes_between_members_as_percent_of_their_mean_size": 6.6}}}, {"quantity": "the adiabatic ionisation energy, in eV", "methods_and_checks": ["Single points in PySCF, in a triple-zeta basis with diffuse functions (quadruple zeta for CCSD(T)), on ωB97X-D3(BJ) structures, with a shared spin–orbit shift and, unless the value is vertical, zero-point energy. A member may never have been made. Each ion has the lowest form that any start reached. Other isomers weren't searched for, and may lie lower. The check that follows covers only the members that are marked as within it. On 23 measured adiabatic ionisation energies of transition metals' compounds (small oxides, carbonyls, Cp compounds and three monofluorides), ωB97M-V is off by a mean of 0.22 eV (2.9%), which passes the limit of 5% that was set beforehand, as do its trends."], "members": [{"member": "Ru(OH)", "ωB97M-V": 7.68, "PBE0-D3(BJ)": 7.62, "r²SCAN-D4": 7.63, "B2GP-PLYP-D3(BJ)": 7.62, "CCSD(T)": 7.59}, {"member": "RuF(OH)", "note": "The doublet of RuF(OH)⁺ lies too close to its quartet to be sure of its spin.", "ωB97M-V": 9.46, "PBE0-D3(BJ)": 9.42, "r²SCAN-D4": 9.24, "B2GP-PLYP-D3(BJ)": 9.48, "CCSD(T)": 9.56}, {"member": "RuF2(OH)", "ωB97M-V": 9.8, "PBE0-D3(BJ)": 9.68, "r²SCAN-D4": 9.43, "B2GP-PLYP-D3(BJ)": 9.64, "CCSD(T)": 9.75}, {"member": "RuF3(OH)", "note": "The singlet of RuF3(OH) lies too close to its quintet to be sure of its spin.", "ωB97M-V": 10.54, "PBE0-D3(BJ)": 10.55, "r²SCAN-D4": 10.34, "B2GP-PLYP-D3(BJ)": 10.39, "CCSD(T)": 10.61}], "agreement": {"margin": 0.05, "all methods": {"on_each_member's_sign": {"agree": 4, "disagree": 0}, "on_each_pair's_order": {"agree": 6, "disagree": 0}}, "PBE0-D3(BJ) against ωB97M-V": {"on_each_member's_sign": {"agree": 4, "disagree": 0}, "on_each_pair's_order": {"agree": 6, "disagree": 0}, "mean_difference": -0.0525, "mean_absolute_difference_as_percent_of_the_mean_size": 0.6, "mean_absolute_difference_in_changes_between_members_as_percent_of_their_mean_size": 4.6}, "r²SCAN-D4 against ωB97M-V": {"on_each_member's_sign": {"agree": 4, "disagree": 0}, "on_each_pair's_order": {"agree": 6, "disagree": 0}, "mean_difference": -0.21, "mean_absolute_difference_as_percent_of_the_mean_size": 2.2, "mean_absolute_difference_in_changes_between_members_as_percent_of_their_mean_size": 11.0}, "B2GP-PLYP-D3(BJ) against ωB97M-V": {"on_each_member's_sign": {"agree": 4, "disagree": 0}, "on_each_pair's_order": {"agree": 6, "disagree": 0}, "mean_difference": -0.0875, "mean_absolute_difference_as_percent_of_the_mean_size": 1.0, "mean_absolute_difference_in_changes_between_members_as_percent_of_their_mean_size": 7.1}, "CCSD(T) against ωB97M-V": {"on_each_member's_sign": {"agree": 4, "disagree": 0}, "on_each_pair's_order": {"agree": 6, "disagree": 0}, "mean_difference": 0.0075, "mean_absolute_difference_as_percent_of_the_mean_size": 0.8, "mean_absolute_difference_in_changes_between_members_as_percent_of_their_mean_size": 7.7}}}, {"quantity": "the adiabatic electron affinity, in eV", "methods_and_checks": ["Single points in PySCF, in a triple-zeta basis with diffuse functions (quadruple zeta for CCSD(T)), on ωB97X-D3(BJ) structures, with a shared spin–orbit shift and, unless the value is vertical, zero-point energy. A member may never have been made. Each ion has the lowest form that any start reached. Other isomers weren't searched for, and may lie lower. The check that follows covers only the members that are marked as within it. On 36 measured adiabatic electron affinities of transition metals' compounds (mostly oxides and carbonyls, with only two halides), ωB97M-V is off by a mean of 0.20 eV (9.8%), which passes the limit of 12% that was set beforehand, as do its trends."], "members": [{"member": "Ru(OH)", "note": "ωB97M-V is 0.40 eV from CCSD(T) for this value, so the main value is unsure. The triplet of Ru(OH)⁻ lies too close to its quintet to be sure of its spin.", "ωB97M-V": 0.84, "PBE0-D3(BJ)": 0.9, "r²SCAN-D4": 1.05, "B2GP-PLYP-D3(BJ)": 0.99, "CCSD(T)": 1.24}, {"member": "RuF(OH)", "note": "In r²SCAN-D4, RuF(OH)⁻ slid away from the electronic state that it started in.", "ωB97M-V": 1.78, "PBE0-D3(BJ)": 1.59, "r²SCAN-D4": 1.66, "B2GP-PLYP-D3(BJ)": 1.77, "CCSD(T)": 1.81}, {"member": "RuF2(OH)", "note": "The triplet of RuF2(OH)⁻ lies too close to its quintet to be sure of its spin.", "ωB97M-V": 2.42, "PBE0-D3(BJ)": 2.23, "r²SCAN-D4": 2.14, "B2GP-PLYP-D3(BJ)": 2.41, "CCSD(T)": 2.52}, {"member": "RuF3(OH)", "note": "The singlet of RuF3(OH) lies too close to its quintet to be sure of its spin.", "ωB97M-V": 4.14, "PBE0-D3(BJ)": 3.81, "r²SCAN-D4": 3.61, "B2GP-PLYP-D3(BJ)": 3.97, "CCSD(T)": 4.07}], "agreement": {"margin": 0.05, "all methods": {"on_each_member's_sign": {"agree": 4, "disagree": 0}, "on_each_pair's_order": {"agree": 6, "disagree": 0}}, "PBE0-D3(BJ) against ωB97M-V": {"on_each_member's_sign": {"agree": 4, "disagree": 0}, "on_each_pair's_order": {"agree": 6, "disagree": 0}, "mean_difference": -0.162, "mean_absolute_difference_as_percent_of_the_mean_size": 8.4, "mean_absolute_difference_in_changes_between_members_as_percent_of_their_mean_size": 11.1}, "r²SCAN-D4 against ωB97M-V": {"on_each_member's_sign": {"agree": 4, "disagree": 0}, "on_each_pair's_order": {"agree": 6, "disagree": 0}, "mean_difference": -0.18, "mean_absolute_difference_as_percent_of_the_mean_size": 12.4, "mean_absolute_difference_in_changes_between_members_as_percent_of_their_mean_size": 22.6}, "B2GP-PLYP-D3(BJ) against ωB97M-V": {"on_each_member's_sign": {"agree": 4, "disagree": 0}, "on_each_pair's_order": {"agree": 6, "disagree": 0}, "mean_difference": -0.01, "mean_absolute_difference_as_percent_of_the_mean_size": 3.7, "mean_absolute_difference_in_changes_between_members_as_percent_of_their_mean_size": 9.1}, "CCSD(T) against ωB97M-V": {"on_each_member's_sign": {"agree": 4, "disagree": 0}, "on_each_pair's_order": {"agree": 6, "disagree": 0}, "mean_difference": 0.115, "mean_absolute_difference_as_percent_of_the_mean_size": 6.5, "mean_absolute_difference_in_changes_between_members_as_percent_of_their_mean_size": 14.0}}}, {"quantity": "the peak of the total cross section for ionisation by electrons, in Å²", "methods_and_checks": ["The binary-encounter-Bethe (BEB) model, on PySCF's Hartree–Fock orbitals with its threshold moved to DFT's ionisation energy, or on G₀W₀'s levels from ωB97X-D3(BJ). Both have core potentials beyond Ne. On 1 measured peak cross section of a transition metal's compound, BEB on Hartree–Fock's levels is off by 0.30 Å² (2.0%), but that is too few to judge."], "members": [{"member": "Ru(OH)", "BEB on Hartree–Fock's levels": 8.3, "BEB on G₀W₀'s levels": 10.1}, {"member": "RuF(OH)", "BEB on Hartree–Fock's levels": 7.29, "BEB on G₀W₀'s levels": 9.0}, {"member": "RuF2(OH)", "BEB on Hartree–Fock's levels": 7.76, "BEB on G₀W₀'s levels": 9.79}, {"member": "RuF3(OH)", "note": "The singlet of RuF3(OH) lies too close to its quintet to be sure of its spin.", "BEB on Hartree–Fock's levels": 8.04, "BEB on G₀W₀'s levels": 10.3}], "agreement": {"BEB on G₀W₀'s levels against BEB on Hartree–Fock's levels": {"on_each_member's_sign": {"agree": 4, "disagree": 0}, "on_each_pair's_order": {"agree": 5, "disagree": 1}, "mean_difference": 1.95, "mean_absolute_difference_as_percent_of_the_mean_size": 24.8, "mean_absolute_difference_in_changes_between_members_as_percent_of_their_mean_size": 56.8}}}, {"quantity": "the mean static electronic polarisability, in Å³", "methods_and_checks": ["ωB97M-V without its VV10 term, in PySCF, with all electrons in x2c-TZVPPall and diffuse functions. The polarisability is the electronic part alone, from the dipole in small static fields. The check that follows covers only the members that are marked as within it. On 16 measured polarisabilities (of hydrides, halides, three metallocenes and OsO4), ωB97M-V is off by a mean of 0.31 Å³ (3.6%), which passes the limit of 6% that was set beforehand, as do its trends."], "members": [{"member": "Ru(OH)", "ωB97M-V": 6.91}, {"member": "RuF(OH)", "ωB97M-V": 5.82}, {"member": "RuF2(OH)", "ωB97M-V": 6.03}, {"member": "RuF3(OH)", "note": "The singlet of RuF3(OH) lies too close to its quintet to be sure of its spin.", "ωB97M-V": 7.01}]}]}